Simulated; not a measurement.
{"series": "added Cl (1 for each (1×1) cell), on bare fcc (110) faces of the class: metal", "what_changes": "the material, and with it the slab's cell and thickness", "about": "These values are gathered from the members' own records, and the series may have further members that aren't given here. A pair of members is compared in the methods that have both. The methods disagree on it if two put it in opposite orders, each by more than any stated margin, and it's otherwise too close to tell if one is within that margin. Signs are counted likewise. A percentage is null where the mean size is within the margin. Agreement between methods doesn't show that they're right.", "quantities": [{"quantity": "the mean energy of 1/2 Cl₂(g) → Cl(surface), in eV", "methods_and_checks": ["r²SCAN+rVV10, on the lowest structures that a search on learned potentials and DFT's relaxations found. A mean or a change counts from the starting surface. RPBE and rev-vdW-DF2 are single points on the r²SCAN+rVV10 structures and lattice, and of those only rev-vdW-DF2 has dispersion. The cell keeps the untreated lattice, so a modified layer can be strained. Energies have no zero-point, thermal or spin–orbit terms, and none is a barrier. Against measurements, r²SCAN+rVV10 overbound atoms on metals by a mean 12% of their bonds (28% for halogens), where RPBE erred by 5%, and its shifts of levels were off by 38%. Both missed our marks."], "members": [{"member": "bare Al(110), at 8.9 per nm²", "note": "Back bonds broken in the cell: 13. Added atoms that lie beneath a neighbour: 1. Atoms other than H, N, O, S and halogens that lie over 1.2 Å from the starting places that they best match: 2 Al (up to 4.5 Å; 2 lifted by over 1.5 Å, and at most 3.0). New bonds among the surface's own atoms: 1 Al–Al.", "r²SCAN+rVV10": -2.47, "RPBE": -2.01, "rev-vdW-DF2": -2.3}, {"member": "bare Cu(110), at 11.2 per nm²", "note": "Back bonds broken in the cell: 10. Added atoms that lie beneath a neighbour: 1. Atoms other than H, N, O, S and halogens that lie over 1.2 Å from the starting places that they best match: 2 Cu (up to 3.9 Å; 1 lifted by over 1.5 Å, and at most 2.4). New bonds among the surface's own atoms: 4 Cu–Cu.", "r²SCAN+rVV10": -1.99, "RPBE": -1.18, "rev-vdW-DF2": -1.68}, {"member": "bare Pd(110), at 9.3 per nm²", "note": "Back bonds broken in the cell: 6. Added atoms that lie beneath a neighbour: 0. Atoms other than H, N, O, S and halogens that lie over 1.2 Å from the starting places that they best match: 1 Pd (up to 4.4 Å; 1 lifted by over 1.5 Å, and at most 2.3). New bonds among the surface's own atoms: 1 Pd–Pd. Its own record lists a doubt.", "r²SCAN+rVV10": -1.74, "RPBE": -1.01, "rev-vdW-DF2": -1.53}, {"member": "bare Pt(110), at 9.2 per nm²", "note": "The added atoms lie on the surface, and break none of its back bonds. Its own record lists a doubt.", "r²SCAN+rVV10": -1.73, "RPBE": -1.06, "rev-vdW-DF2": -1.57}], "agreement": {"margin": 0.03, "all methods": {"on_each_member's_sign": {"agree": 4, "disagree": 0}, "on_each_pair's_order": {"agree": 5, "disagree": 0, "too_close_to_tell": 1}}, "RPBE against r²SCAN+rVV10": {"on_each_member's_sign": {"agree": 4, "disagree": 0}, "on_each_pair's_order": {"agree": 5, "disagree": 0, "too_close_to_tell": 1}, "mean_difference": 0.668, "mean_absolute_difference_as_percent_of_the_mean_size": 33.7, "mean_absolute_difference_in_changes_between_members_as_percent_of_their_mean_size": 44.9}, "rev-vdW-DF2 against r²SCAN+rVV10": {"on_each_member's_sign": {"agree": 4, "disagree": 0}, "on_each_pair's_order": {"agree": 5, "disagree": 0, "too_close_to_tell": 1}, "mean_difference": 0.213, "mean_absolute_difference_as_percent_of_the_mean_size": 10.7, "mean_absolute_difference_in_changes_between_members_as_percent_of_their_mean_size": 19.8}}}, {"quantity": "the change of the work function, in eV", "methods_and_checks": [{"for": ["bare Al(110), at 8.9 per nm²", "bare Cu(110), at 11.2 per nm²", "bare Pd(110), at 9.3 per nm²"], "about": "r²SCAN+rVV10, on the lowest structures that a search on learned potentials and DFT's relaxations found. A mean or a change counts from the starting surface. RPBE and rev-vdW-DF2 are single points on the r²SCAN+rVV10 structures and lattice, and of those only rev-vdW-DF2 has dispersion. The cell keeps the untreated lattice, so a modified layer can be strained. Energies have no zero-point, thermal or spin–orbit terms, and none is a barrier. Against measurements, r²SCAN+rVV10 overbound atoms on metals by a mean 12% of their bonds (28% for halogens), where RPBE erred by 5%, and its shifts of levels were off by 38%. Both missed our marks. A rebuilt layer's shift of levels depends on the structure that its search ended in, which all the methods share. In 76 such layers a second search moved it by a mean 22% (0.24 eV) in r²SCAN+rVV10, and by up to 2 eV, with a change of sign. It moved 78 plain overlayers' shifts by a mean 4%, and seven of those by 0.05 to 0.5 eV."}, {"for": ["bare Pt(110), at 9.2 per nm²"], "about": "r²SCAN+rVV10, on the lowest structures that a search on learned potentials and DFT's relaxations found. A mean or a change counts from the starting surface. RPBE and rev-vdW-DF2 are single points on the r²SCAN+rVV10 structures and lattice, and of those only rev-vdW-DF2 has dispersion. The cell keeps the untreated lattice, so a modified layer can be strained. Energies have no zero-point, thermal or spin–orbit terms, and none is a barrier. Against measurements, r²SCAN+rVV10 overbound atoms on metals by a mean 12% of their bonds (28% for halogens), where RPBE erred by 5%, and its shifts of levels were off by 38%. Both missed our marks."}], "members": [{"member": "bare Al(110), at 8.9 per nm²", "r²SCAN+rVV10": 1.14, "RPBE": 1.14, "rev-vdW-DF2": 1.13}, {"member": "bare Cu(110), at 11.2 per nm²", "r²SCAN+rVV10": 1.54, "RPBE": 1.48, "rev-vdW-DF2": 1.38}, {"member": "bare Pd(110), at 9.3 per nm²", "note": "Its own record lists a doubt.", "r²SCAN+rVV10": 1.4, "RPBE": 1.23, "rev-vdW-DF2": 1.05}, {"member": "bare Pt(110), at 9.2 per nm²", "note": "Its own record lists a doubt.", "r²SCAN+rVV10": 1.36, "RPBE": 1.21, "rev-vdW-DF2": 1.02}], "agreement": {"margin": 0.03, "all methods": {"on_each_member's_sign": {"agree": 4, "disagree": 0}, "on_each_pair's_order": {"agree": 3, "disagree": 2, "too_close_to_tell": 1}}, "RPBE against r²SCAN+rVV10": {"on_each_member's_sign": {"agree": 4, "disagree": 0}, "on_each_pair's_order": {"agree": 5, "disagree": 0, "too_close_to_tell": 1}, "mean_difference": -0.095, "mean_absolute_difference_as_percent_of_the_mean_size": 7.0, "mean_absolute_difference_in_changes_between_members_as_percent_of_their_mean_size": 48.4}, "rev-vdW-DF2 against r²SCAN+rVV10": {"on_each_member's_sign": {"agree": 4, "disagree": 0}, "on_each_pair's_order": {"agree": 3, "disagree": 2, "too_close_to_tell": 1}, "mean_difference": -0.215, "mean_absolute_difference_as_percent_of_the_mean_size": 15.8, "mean_absolute_difference_in_changes_between_members_as_percent_of_their_mean_size": 96.8}}}]}